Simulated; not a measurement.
{"series": "Na in conducting nitrides, on a metal's site", "what_changes": "the host", "about": "These values are gathered from the members' own records, and the series may have further members that aren't given here. A pair of members is compared in the methods that have both. The methods disagree on it if two put it in opposite orders, each by more than any stated margin, and it's otherwise too close to tell if one is within that margin. Signs are counted likewise. A percentage is null where the mean size is within the margin. Agreement between methods doesn't show that they're right.", "quantities": [{"quantity": "the solution energy from the guest's element, with the replaced atom going to its own pure element, in eV", "methods_and_checks": ["Calculated in the DFT code at 0 K, at r²SCAN's structures, which began from a learned potential's search. The other methods are single points. These solution energies haven't been checked against measurements."], "members": [{"member": "TiN (Ti site)", "r²SCAN": 2.89, "PBEsol": 3.45, "RPBE": 3.01, "optB86b-vdW": 3.19}, {"member": "Ti₂AlN (Al site)", "r²SCAN": 3.16, "PBEsol": 3.06, "RPBE": 3.01, "optB86b-vdW": 3.01}, {"member": "Ti₂AlN (Ti site)", "PBEsol": 3.6, "RPBE": 3.32, "optB86b-vdW": 3.4}, {"member": "Ti₂N (Ti site)", "r²SCAN": 3.72, "PBEsol": 3.98, "RPBE": 3.66, "optB86b-vdW": 3.78}, {"member": "ordered TiAlN₂ (Al site)", "r²SCAN": 1.34, "PBEsol": 1.8, "RPBE": 1.54, "optB86b-vdW": 1.61}, {"member": "ordered TiAlN₂ (Ti site)", "r²SCAN": 2.57, "PBEsol": 3.15, "RPBE": 2.72, "optB86b-vdW": 2.87}, {"member": "ordered Ti₂CN (Ti site)", "r²SCAN": 4.79, "PBEsol": 5.25, "RPBE": 4.83, "optB86b-vdW": 4.95}, {"member": "V₂N (V site)", "PBEsol": 3.69, "RPBE": 3.44, "optB86b-vdW": 3.48}, {"member": "hexagonal VN (V site)", "note": "Its own record lists a doubt.", "r²SCAN": 5.21, "PBEsol": 5.66, "RPBE": 5.14, "optB86b-vdW": 5.38}, {"member": "ZrN (Zr site)", "r²SCAN": 1.85, "PBEsol": 2.59, "RPBE": 2.08, "optB86b-vdW": 2.3}, {"member": "Nb₂N (Nb site)", "r²SCAN": 2.5, "PBEsol": 2.8, "RPBE": 2.61, "optB86b-vdW": 2.64}, {"member": "Nb₄N₃ (Nb site)", "r²SCAN": 1.29, "PBEsol": 1.83, "RPBE": 1.49, "optB86b-vdW": 1.58}, {"member": "hexagonal NbN (Nb site)", "note": "Its own record lists a doubt.", "r²SCAN": 3.62, "PBEsol": 3.84, "RPBE": 3.58, "optB86b-vdW": 3.71}, {"member": "orthorhombic MoN (Mo site)", "note": "Its own record lists a doubt.", "r²SCAN": 0.76, "PBEsol": 1.02, "RPBE": 0.82, "optB86b-vdW": 0.86}, {"member": "tetragonal Mo₂N (Mo site)", "note": "Its own record lists a doubt.", "r²SCAN": 0.17, "PBEsol": 0.67, "RPBE": 0.37, "optB86b-vdW": 0.49}, {"member": "HfN (Hf site)", "r²SCAN": 1.01, "PBEsol": 1.81, "RPBE": 1.22, "optB86b-vdW": 1.5}, {"member": "Ta₂N (Ta site)", "r²SCAN": 2.32, "PBEsol": 2.58, "RPBE": 2.39, "optB86b-vdW": 2.41}, {"member": "Ta₄N₅ (Ta site)", "r²SCAN": 1.46, "PBEsol": 2.4, "RPBE": 1.8, "optB86b-vdW": 2.01}, {"member": "Ta₅N₆ (Ta site)", "note": "Its own record lists a doubt.", "r²SCAN": -0.21, "PBEsol": 0.67, "RPBE": 0.15, "optB86b-vdW": 0.33}, {"member": "ordered Ta₄N₃ (Ta site)", "note": "Its own record lists a doubt.", "r²SCAN": 0.52, "PBEsol": 1.16, "RPBE": 0.74, "optB86b-vdW": 0.87}, {"member": "ordered TiTaN₂ (Ta site)", "r²SCAN": -0.08, "PBEsol": 1.13, "RPBE": 0.51, "optB86b-vdW": 0.71}, {"member": "ordered TiTaN₂ (Ti site)", "r²SCAN": 1.55, "PBEsol": 2.21, "RPBE": 1.79, "optB86b-vdW": 1.96}, {"member": "ε-TaN (Ta site)", "note": "Its own record lists a doubt.", "r²SCAN": 1.93, "PBEsol": 2.25, "RPBE": 1.89, "optB86b-vdW": 2.01}, {"member": "θ-TaN (Ta site)", "note": "Its own record lists a doubt.", "r²SCAN": 3.68, "PBEsol": 3.98, "RPBE": 3.62, "optB86b-vdW": 3.82}, {"member": "NbO-type WN (W site)", "r²SCAN": 3.48, "PBEsol": 3.9, "RPBE": 3.52, "optB86b-vdW": 3.58}, {"member": "tetragonal W₂N (W site)", "note": "Its own record lists a doubt.", "r²SCAN": 0.07, "PBEsol": 0.32, "RPBE": 0.17, "optB86b-vdW": 0.21}]}, {"quantity": "the migration barrier of the guest and a vacancy as a pair, along the easiest direction, in eV"}, {"quantity": "the activation energy at a fixed concentration of vacancies, in eV"}, {"quantity": "the binding energy of the lowest pair of the guest and a vacancy, positive where they attract, in eV"}]}